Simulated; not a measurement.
{"formula": "NaMnTiS4", "space_group": "P2/m", "property": "band gap", "method": {"name": "HSE06, without phonons or spin–orbit coupling", "program": "dft", "known_error": "In our tests HSE06 and r²SCAN disagreed on which magnets are half-metals, as on Co₂MnSi and Co₂FeSi, and we have no test of one spin's gap against measurement."}, "notes": ["HSE06 exaggerates a metal's splitting of the spins, and can make a half-metal of one that really has no such gap, or no moments.", "The calculation keeps the crystal's symmetry, so it could miss a gap that needs orbitals or charges to order, or atoms to pair.", "The remaining notes are on the crystal's structure and ground state.", "Without a U, r²SCAN can turn an insulating sulfide or selenide with moments into a metal, as r²SCAN did GaV₄S₈ in our tests, though most such metals had no gap in HSE06 either.", "r²SCAN can give a metal moments that are too large, or that the real one lacks, and can choose the wrong order."], "caution": "The crystal's structure or ground state is in some doubt; see the notes after the results.", "values": {"band_gap_eV": 0.0, "gap_of_one_spin_eV": 1.35}, "structure": {"cell": {"a": 5.994, "b": 3.525, "c": 6.887, "beta": 89.99}, "sites": [["Na", "1a", 0, 0, 0], ["Mn", "1h", 0.5, 0.5, 0.5], ["Ti", "1c", 0, 0, 0.5], ["S", "2m", 0.331, 0, 0.695], ["S", "2n", 0.1664, 0.5, 0.298]], "relaxed_in": "r²SCAN", "starting_structure": "a calculated one, made by putting other elements into a structure from the Materials Project or the Crystallography Open Database and relaxing it with the learned potential PET-OMat"}, "ground_state": {"method": "r²SCAN", "program": "dft", "energy_above_hull_meV_per_atom": 19, "band_gap_eV": 0.0, "magnetic_order": "ferromagnetic", "kind_of_order_is_decided_in_this_method": false}, "notes_on_the_results": {"notes": ["The valence and conduction bands overlap, by at least 0.49 eV.", "It is a half-metal in HSE06: the minority spin has a gap of 1.35 eV, with the Fermi level about 0.7 eV above the gap's lower edge.", "In r²SCAN it is a half-metal too.", "The remaining notes are on the crystal's structure and ground state.", "The magnetic order is undecided, since the lowest states are too close to rank with confidence."]}, "run_times": {"this_property": ["HSE06 single point with band energies, 2 runs (7 atoms, 96 k-points, bands at 15 k-points, spin-polarised): 21 to 55 s each on 16 vCPUs.", "PBEsol+U single point, 2 runs (7 atoms, 24 k-points, spin-polarised): 7 to 9 s each on 4 vCPUs (Intel Xeon).", "PBEsol+U search for the lowest filling of the orbitals (7 atoms, 24 k-points, spin-polarised, light settings): 10 s on 4 vCPUs (Intel Xeon).", "Together these used 22 vCPU-minutes."]}}